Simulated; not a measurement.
{"formula": "MnFe3", "space_group": "Pm-3n", "property": "magnetic ground state among collinear orders", "method": {"name": "r²SCAN", "program": "dft", "known_error": "On metals of V to Ni other than oxides and halides in our tests, it told rightly whether a magnet has a net moment or is an antiferromagnet in 82 of 96, made strong magnets' net moments 14% too large on average, and gave moments to 13 of 22 that have no magnetic order. Its competing phases and elements may have used any of our builds. Put on one zero, their energies agreed within 0.13 meV per atom in nine of ten, but about one magnetic run in fifty ended in another state."}, "notes": ["The moments are spins alone, and a site's is that within a sphere whose radius is about 0.4 of its atom's shortest bond.", "Moments that are too large can reverse the polarisation's sign, as they do in iron.", "r²SCAN puts the magnetic metals Cr, Fe and Co too low in energy beside many of their compounds, so one that has been made can seem unstable, most of all where that element is among its competing phases.", "In our tests r²SCAN made most magnetic metals' net moments too large, a few by over half. A weak moment can be several times too large, and even a large one may not be real."], "caution": "Some of these results are doubtful; see the notes after them.", "structure": {"cell": {"a": 4.605}, "sites": [["Mn", "2a", 0, 0, 0], ["Fe", "6c", 0.25, 0, 0.5]], "relaxed_in": "r²SCAN", "starting_structure": "a calculated one from the Alexandria database"}, "values": {"magnetic_order": "ferrimagnetic", "kind_of_order_is_decided_in_this_method": true, "net_moment_μB_per_formula_unit": 4.76, "magnetisation_T": 1.14, "site_moments_μB": {"Mn": -3.24, "Fe": 2.73}, "spin_polarisation_at_fermi_level_percent": -45, "list_of_orders": [{"order": "the ground state's order (spins opposed in none of the Fe–Fe pairs at 2.32 Å and all of the Fe–Mn pairs at 2.59 Å)", "energy_meV_per_magnetic_atom": -60}, {"order": "spins opposed in none of the Fe–Fe pairs at 2.32 Å and half of the Fe–Mn pairs at 2.59 Å", "energy_meV_per_magnetic_atom": -22}, {"order": "parallel spins", "energy_meV_per_magnetic_atom": 0}, {"order": "spins opposed in all of the Fe–Fe pairs at 2.32 Å and half of the Fe–Mn pairs at 2.59 Å", "energy_meV_per_magnetic_atom": 259}]}, "ground_state": {"method": "r²SCAN", "program": "dft", "energy_above_hull_meV_per_atom": 123}, "notes_on_the_results": {"notes": ["By their coarse meshes of k-points, the list's energies can be several meV off.", "The polarisation is averaged over about 0.1 eV, and is negative since it favours the minority spin.", "Another structure of this formula, one from the Materials Project in space group P4/mmm, lies 43 meV per atom below the crystal.", "Spins are parallel out to 2.30 Å, and opposed in all of the Fe–Mn pairs at 2.57 Å and in none of the Fe–Fe pairs at 2.82 Å.", "This is the lowest state found from 17 collinear starts. The list's distances and energies, per Mn or Fe atom, are from rougher runs with fewer k-points, on the structure relaxed from parallel spins. With the two compared states relaxed and with the full k-points, this state lies 63 meV per Mn or Fe atom below parallel spins. The list leaves out further states, from +91 up."]}}